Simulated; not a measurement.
{"formula": "Na3Cd2PaS6", "space_group": "C2/m", "property": "Bader charges", "method": {"name": "r²SCAN, with Bader's analysis of the density", "program": "our DFT code", "known_error": "In our tests on over 100 crystals, our DFT code's and VASP's mean charges of an element differed by 0.01 e in the median, and by about 0.3 e at most, in perchlorates, where our DFT code's match a calculation with all the electrons."}, "notes": ["A Bader charge is not an oxidation state: in a salt it's usually smaller, and in an alloy it also counts how the atoms share the space.", "Our own script averages the atoms' charges, and gives any maximum of the density on a bond between two like atoms of a non-metal or metalloid to those atoms.", "The values leave out spin–orbit coupling.", "The remaining notes are on the crystal's structure and ground state.", "Few compounds of Pa have been made, so a missing competing phase is likelier than usual.", "The gap in r²SCAN is typically 20 to 30% too narrow, by our tests.", "With spin–orbit coupling a gap in r²SCAN is usually too narrow, so it needn't be nearer the real one than the gap without."], "values": {"mean_charges_e": {"Na": 0.86, "Cd": 1.02, "Pa": 2.39, "S": -1.17}, "mean_basin_volumes_Å3": {"Na": 9.2, "Cd": 16.7, "Pa": 18.4, "S": 30.4}}, "structure": {"cell": {"a": 6.725, "b": 11.648, "c": 7.049, "beta": 108.53}, "sites": [["Na", "2a", 0, 0, 0], ["Na", "4g", 0, 0.3294, 0], ["Cd", "4h", 0, 0.1662, 0.5], ["Pa", "2d", 0, 0.5, 0.5], ["S", "4i", 0.252, 0, 0.729], ["S", "8j", 0.2387, 0.3375, 0.7295]], "relaxed_in": "r²SCAN", "starting_structure": "a calculated one from the Alexandria database"}, "ground_state": {"method": "r²SCAN", "program": "our DFT code", "energy_above_hull_meV_per_atom": 17, "magnetic_order": "none"}, "run_times": {"this_property": ["Our DFT code, r²SCAN single point with Bader charges (12 atoms, 160 k-points): 25 s on 4 vCPUs (Intel Xeon)."]}}